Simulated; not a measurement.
{"formula": "Cs7Fe4Te8", "space_group": "Cc", "property": "effective masses", "method": {"name": "r²SCAN+rVV10 without spin–orbit coupling or phonons, as the bare bands' conductivity masses, averaged over each edge's carriers at 300 K", "program": "The DFT code and BoltzTraP2 26.3.1"}, "notes": ["A carrier's mass is the harmonic mean over directions.", "The distance to the next band is the least at one k-point, among the states within 0.1 eV of the edge.", "Spin–orbit coupling on its heavy atoms can change the masses markedly.", "The moments are held in their order, which a real crystal may have lost at 300 K. Another order, even of nearly the same energy, can halve or double a heavy mass.", "Values are capped at 50 mₑ. A heavier mass is only rough, and the interpolation's noise can make it far too light.", "Coordinates of k are in the reciprocal axes of the conventional cell.", "The remaining notes are on the crystal's structure and ground state.", "r²SCAN's large moments can open a gap in a chalcogenide or pnictide of Fe, Co or Ni that is really a metal, as FeSe is, though a real gap may also be over twice as wide.", "r²SCAN+rVV10 can choose the wrong magnetic order, or give one to a crystal that really has none."], "caution": "Some of these results are doubtful; see the notes after them.", "values": {"electron_mass_mₑ": "over 50", "electron_masses_by_direction_mₑ": {"along b": 35, "along a": 37, "normal to the ab plane": "over 50"}, "electron_density_of_states_mass_mₑ": 12, "effective_density_of_conduction_states_at_300_K_per_cm3": 1e+21, "conduction_bottom_at": "zone-boundary point k = (0.5, 0.5, 0)", "distance_to_the_next_conduction_band_of_its_spin_eV": 0.0, "hole_mass_mₑ": 11, "hole_masses_by_direction_mₑ": {"along b": 4.6, "at 8° from [10−1]": 28, "at 16° from [101]": "over 50"}, "hole_density_of_states_mass_mₑ": 6.9, "effective_density_of_valence_states_at_300_K_per_cm3": 4.6e+20, "valence_top_at": "Γ", "distance_to_the_next_valence_band_of_its_spin_eV": 0.01}, "structure": {"cell": {"a": 20.54, "b": 9.295, "c": 18.146, "beta": 117.91}, "sites": [["Cs", "4a", 0, 0.2326, 0], ["Cs", "4a", 0.0026, 0.2514, 0.2529], ["Cs", "4a", 0.0202, 0.2497, 0.5272], ["Cs", "4a", 0.021, 0.2546, 0.7795], ["Cs", "4a", 0.265, 0.2594, 0.6402], ["Cs", "4a", 0.2663, 0.2469, 0.8815], ["Cs", "4a", 0.2687, 0.2339, 0.4095], ["Fe", "4a", 0.2037, 0.3523, 0.1709], ["Fe", "4a", 0.2153, 0.1307, 0.0624], ["Fe", "4a", 0.3163, 0.3297, 0.1145], ["Fe", "4a", 0.318, 0.1314, 0.2162], ["Te", "4a", 0.1259, 0.03, 0.4387], ["Te", "4a", 0.1269, 0.4931, 0.712], ["Te", "4a", 0.1766, 0.402, 0.018], ["Te", "4a", 0.1794, 0.0825, 0.1838], ["Te", "4a", 0.3425, 0.4031, 0.2678], ["Te", "4a", 0.3534, 0.0625, 0.0958], ["Te", "4a", 0.3963, 0.4969, 0.074], ["Te", "4a", 0.402, 0.0271, 0.8433]], "relaxed_in": "r²SCAN+rVV10", "starting_structure": "a measured one from the Crystallography Open Database"}, "ground_state": {"method": "r²SCAN+rVV10", "program": "dft", "energy_above_hull_meV_per_atom": 0, "magnetic_order": "antiferromagnetic"}, "notes_on_the_results": {"notes": ["Electrons, whose edge lies at the zone-boundary point k = (0.5, 0.5, 0): 35.1 mₑ along b, 36.6 along a and 540 normal to the ab plane, with a harmonic mean of 52. Their density-of-states mass, with all bands and valleys, is 11.8 mₑ. At the edge's own wavevector, the next band of its spin lies 0.03 eV higher. Among the states within 0.1 eV of the edge, that vertical distance falls to zero.", "Holes, whose edge lies at Γ: 4.61 mₑ along b, 28.2 at 8° from [10−1] and 52 at 16° from [101], with a harmonic mean of 11.1. Their density-of-states mass, with all bands and valleys, is 6.92 mₑ. At the edge's own wavevector, the next band of its spin lies 0.06 eV lower. Among the states within 0.1 eV of the edge, that vertical distance falls to about 0.01 eV.", "HSE06 puts the conduction bottom at zone-boundary point k = (0.5, 0.5, −0.5), so the electrons' masses may differ from these.", "The gap of these bands, 0.85 eV, is well under HSE06's, 1.48, but HSE06 can overstate the gaps of such compounds, so either may be the nearer.", "The remaining notes are on the crystal's structure and ground state.", "The crystal's relaxation began in space group C2/c with 38 atoms in the primitive cell, and didn't keep that symmetry."], "on_the_method": {"known_error": "We have no test on magnets or on bands as narrow as its electrons' and holes', whose masses depend strongly on the functional, and whose real carriers often hop as small polarons."}}, "run_times": {"this_property": ["r²SCAN+rVV10 single point with band energies, 7 runs (38 atoms, 30 k-points, spin-polarised): from 2.0 min (bands at 26 k-points) to 28 min (bands at 160 k-points) on 16 vCPUs, summing to 1.7 h.", "BoltzTraP2, band interpolation and Boltzmann transport (38 atoms, 34 bands, 326 irreducible k-points): 5 s on 4 vCPUs (Intel Xeon).", "Together these used 27 vCPU-hours."]}}